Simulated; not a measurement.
{"formula": "SmBi2O4I", "space_group": "P4/mmm", "property": "Bader charges", "method": {"name": "r²SCAN, with Bader's analysis of the density", "program": "our DFT code", "known_error": "In our tests on ten compounds of lanthanides with 4f in the core, our DFT code's charge on the lanthanide was 0.03 to 0.08 e higher than VASP's, and no other element's differed by more."}, "notes": ["A Bader charge is not an oxidation state: in a salt it's usually smaller, and in an alloy it also counts how the atoms share the space.", "Our own script averages the atoms' charges, and gives any maximum of the density on a bond between two like atoms of a non-metal or metalloid to those atoms.", "The values leave out spin–orbit coupling.", "The remaining notes are on the crystal's structure and ground state.", "Sm is calculated as trivalent, with its 4f electrons held in the core, so their moment and levels are left out. Its PAW file is pslibrary's, regenerated with an added f projector that was set by agreement with VASP.", "Sm's empty 4f level may really lie below the conduction band, and narrow the gap.", "The gap in r²SCAN is typically 20 to 30% too narrow, by our tests.", "With spin–orbit coupling a gap in r²SCAN is usually too narrow, so it needn't be nearer the real one than the gap without.", "The ground state's values with spin–orbit coupling are our DFT code's without it, plus the changes that VASP finds in r²SCAN, since our DFT code can't add it with our PAW files that hold 4f electrons in the core."], "caution": "The crystal's structure or ground state is in some doubt; see the notes after the results.", "values": {"mean_charges_e": {"Sm": 2.25, "Bi": 1.83, "O": -1.32, "I": -0.65}, "mean_basin_volumes_Å3": {"Sm": 14.8, "Bi": 20.6, "O": 13.7, "I": 40.7}}, "structure": {"cell": {"a": 3.951, "c": 9.713}, "sites": [["Sm", "1a", 0, 0, 0], ["Bi", "2h", 0.5, 0.5, 0.2569], ["O", "4i", 0, 0.5, 0.1466], ["I", "1b", 0, 0, 0.5]], "relaxed_in": "r²SCAN", "starting_structure": "a measured one from the Crystallography Open Database"}, "ground_state": {"method": "r²SCAN", "program": "our DFT code", "energy_above_hull_meV_per_atom": 0, "magnetic_order_without_4f_moments": "none"}, "notes_on_the_results": {"notes": ["The remaining notes are on the crystal's structure and ground state.", "The ground state's band edges weren't searched for again with spin–orbit coupling, so its gap with that may be too wide."]}, "run_times": {"this_property": ["Our DFT code, r²SCAN single point with Bader charges (8 atoms, 256 k-points): 11 s on 4 vCPUs (AMD EPYC)."]}}